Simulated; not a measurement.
{"formula": "Hf2CuGe4", "space_group": "Cmcm", "property": "Bader charges", "method": {"name": "r²SCAN, with Bader's analysis of the density", "program": "our DFT code", "known_error": "In our tests on over 100 crystals, our DFT code's and VASP's mean charges of an element differed by 0.01 e in the median, and by about 0.3 e at most, in perchlorates, where our DFT code's match a calculation with all the electrons."}, "notes": ["Sites are numbered by element in the order of the structure's list, and are given only where an element's atoms differ by 0.05 e or more.", "A Bader charge is not an oxidation state: in a salt it's usually smaller, and in an alloy it also counts how the atoms share the space.", "Our own script averages the atoms' charges, and gives any maximum of the density on a bond between two like atoms of a non-metal or metalloid to those atoms.", "Electrons between the atoms, as in an electride, count as an atom's unless the density has a maximum there.", "The values leave out spin–orbit coupling."], "structure": {"cell": {"a": 3.775, "b": 33.228, "c": 3.754}, "sites": [["Hf", "4c", 0, 0.0479, 0.25], ["Hf", "4c", 0, 0.3222, 0.25], ["Cu", "4c", 0, 0.7499, 0.25], ["Ge", "4c", 0, 0.2024, 0.25], ["Ge", "4c", 0, 0.473, 0.25], ["Ge", "4c", 0, 0.6132, 0.25], ["Ge", "4c", 0, 0.8865, 0.25]], "relaxed_in": "r²SCAN", "starting_structure": "a measured one from the Crystallography Open Database"}, "values": {"mean_charges_e": {"Hf": 1.54, "Cu": -0.16, "Ge": -0.73}, "charges_of_unlike_sites_e": {"Hf1": 1.51, "Hf2": 1.57, "Ge1": -0.83, "Ge2": -0.93, "Ge3": -0.58, "Ge4": -0.58}, "mean_basin_volumes_Å3": {"Hf": 14.1, "Cu": 12.6, "Ge": 19.2}}, "ground_state": {"method": "r²SCAN", "program": "our DFT code", "energy_above_hull_meV_per_atom": 0, "magnetic_order": "none"}, "run_times": {"this_property": ["Our DFT code, r²SCAN single point with Bader charges (14 atoms, 400 k-points): 31 s on 16 vCPUs (AMD EPYC)."]}}